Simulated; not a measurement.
{"formula": "CoCr2O4", "space_group": "Fd-3m", "property": "magnetic ground state among collinear orders", "method": {"name": "r²SCAN+U (U = 2.3 eV on Co and 1 eV on Cr)", "program": "dft", "known_error": "On oxides and halides with a U in our tests, it told rightly whether a magnet has a net moment or is an antiferromagnet in 158 of 184, missed measured ordered moments by 0.3 μB on average, and gave an order to 10 of 11 that really have none."}, "notes": ["The moments are spins alone, and a site's is that within a sphere whose radius is about 0.4 of its atom's shortest bond.", "In our tests on oxides, the gap in r²SCAN with a U missed measured ones by 0.5 eV on average, and was about as often too wide as too narrow."], "caution": "Some of these results are doubtful; see the notes after them.", "values": {"magnetic_order": "ferrimagnetic", "kind_of_order_is_decided_in_this_method": true, "net_moment_μB_per_formula_unit": 3.0, "magnetisation_T": 0.48, "site_moments_μB": {"Co": -2.48, "Cr": 2.45}, "list_of_orders": [{"order": "the ground state's order (spins opposed in none of the Cr–Cr pairs at 2.96 Å, all of the Co–Cr pairs at 3.47 Å and none of the Co–Co pairs at 3.63 Å)", "energy_meV_per_magnetic_atom": -49}, {"order": "spins opposed in half of the Cr–Cr pairs at 2.96 Å, 3/4 of the Co–Cr pairs at 3.47 Å and none of the Co–Co pairs at 3.63 Å", "energy_meV_per_magnetic_atom": -45}, {"order": "spins opposed in 2/3 of the Cr–Cr pairs at 2.96 Å, half of the Co–Cr pairs at 3.47 Å and half of the Co–Co pairs at 3.63 Å", "energy_meV_per_magnetic_atom": -37}, {"order": "parallel spins", "energy_meV_per_magnetic_atom": 0}]}, "measured": ["The measured magnetic order is ferrimagnetic, in a conical pattern, by neutron scattering, on a single crystal, at low temperature (quoted by Kassem et al., arXiv:2305.17856, 2023).", "The measured net moment is 0.08 μB per formula unit, the net moment of a conical spiral, on a single crystal (quoted by Heuver et al., arXiv:1508.02165, 2015).", "A real order can be non-collinear, or repeat over a longer distance than any of the few arrangements that are calculated.", "A measured moment includes the orbital part, which a calculation without spin–orbit coupling leaves out.", "Measured: net moment 0.0114 μB/atom (the net moment of a conical spiral, on a single crystal).", "Measured: saturation moment per atom 0.0257 μB (spinel, 0 K).", "Measured: saturation moment per atom 0.0257 μB (spinel, 4 K).", "Measured: saturation moment per atom 0.01143 μB (normal cubic spinel, single crystal, magnetometry)."], "structure": {"origin_choice": 2, "cell": {"a": 8.351}, "sites": [["Co", "8a", 0.125, 0.125, 0.125], ["Cr", "16d", 0.5, 0.5, 0.5], ["O", "32e", 0.2619, 0.2619, 0.2619]], "relaxed_in": "r²SCAN+U (U = 2.3 eV on Co and 1 eV on Cr)", "starting_structure": "a measured one from the Crystallography Open Database"}, "ground_state": {"method": "r²SCAN+U", "program": "dft", "energy_above_hull_meV_per_atom": 0}, "notes_on_the_results": {"notes": ["By their coarse meshes of k-points, the list's energies can be several meV off.", "Spins are parallel out to 2.95 Å, and opposed in all of the Co–Cr pairs at 3.46 Å and in none of the Co–Co pairs at 3.62 Å.", "This is the lowest state found from 11 collinear starts. The list's distances and energies, per Co or Cr atom, are from rougher runs with fewer k-points, on the structure relaxed from parallel spins. With the two compared states relaxed and with the full k-points, this state lies 50 meV per Co or Cr atom below parallel spins. The list leaves out further states, from −37 up.", "The electrons with a U may settle in several states, and this is the lowest that a search found in this cell."]}}